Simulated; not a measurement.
{"step": "Mo(NH2)(CO)2* → Mo(NH)(CO)2* + H*", "face": "β-Mo₂N(001)", "about": "Part of a network of reactions for the thermal atomic layer deposition of Mo2N on itself. The slab was cut from the crystal at rev-vdW-DF2's lattice (a = 4.244, c = 7.987 Å), and is 10.3 Å thick, with its lowest 67% of atoms held and Mo and N outermost. In rev-vdW-DF2 it had the lowest surface energy of 12 endings with the film's own formula, of 8 low-index faces that aren't polar, each in its smallest cell. In rev-vdW-DF2's tests of this slab with Cl, CO and an adatom, a finer k-mesh than the energies' moved an energy of adsorption by up to 0.03 eV (1.3%), a wider cell (where the site was the same) by 0.01 eV (0.4%), and more held layers by 0.01 eV (0.6%), where the percentages are of those energies' mean size. In rev-vdW-DF2 3.5% of the bulk crystal's phonon modes are imaginary, down to 125i cm⁻¹, so it may distort, though this slab didn't. By that functional's static energies this ending would take up more N wherever the film is stable, so a lone fragment here binds to a face that would probably be partly covered. Vibrations are taken on a rigid slab, so by the reduced mass the stretch of a bond to one of its N, other than H's, can be a quarter or more too low. The film is taken to be this form of the crystal, though it may grow in another, or be amorphous.", "method": "Plane-wave PAW DFT in our DFT code. rev-vdW-DF2 made the structures and vibrations, from starts that learned potentials proposed, and r²SCAN+rVV10, optB88-vdW and RPBE are single points on those structures. optB88-vdW is close kin to rev-vdW-DF2, so their agreement shows little, and RPBE has no dispersion, so it binds large fragments too weakly. A star marks what is adsorbed. Each fragment is alone in its cell on a clean face, where a film that grows is crowded and rough. Energies are electronic, with no zero-point energy unless they say so. The slab is Mo72N36, with its lowest 72 atoms held, in a cell of 1.08 nm² by 25 Å, with a dipole correction. Its k-mesh is 2×2 shifted for structures and 3×3 shifted for energies, which are extrapolated from a Gaussian smearing of 0.2 eV. Each energy had a search for lower electronic states. rev-vdW-DF2's also tested for a magnet, and the other methods have spin only where it found one. Wavenumbers are with the slab held still, so by the reduced mass the stretch of a bond to one of its atoms is too low, by up to about half where that atom is much the lighter. Reactants and products are each at their lowest found, and apart, from runs that aren't among those timed here. Atoms count as bonded within 1.22 times the sum of their covalent radii plus 0.1 Å, and hollows of different stacking aren't told apart.", "search": "The learned potential PET-MAD began 18 scans and 40 guesses with the bonds half made, and refined the lowest, which it also tried at 24 other places. Another learned potential climbed from 32 copies of the lowest tops. DFT tried 3 of the lowest paths, and a lower one may exist. Moves between sites and conformers are taken to be faster than the step. One calculator jumped between all these structures, which is the likely cause of any warning on its trajectory's energy.", "known_errors": ["Against 15 barriers of small molecules on Ru, Rh, Ir and NiAl, derived from measurements (three are those of functionals that match molecular beams, one of them RPBE), the mean absolute error was 0.41 eV (46% of the mean size) in rev-vdW-DF2, 0.50 (55%) in r²SCAN+rVV10, 0.35 (39%) in optB88-vdW and 0.16 (18%) in RPBE. On average rev-vdW-DF2 put the 7 from the gas 0.56 eV (77%) too low, the 5 splittings on the surface 0.29 eV (31%) too low and the 3 recombinations 0.28 eV (22%) too high. In rev-vdW-DF2, 29 differences between them of over 0.2 eV (0.87 on average) were 58% off, and 86% had the right sign. So rev-vdW-DF2 missed our pass mark (0.2 eV and 25%, with differences under 50% off and 85% right in sign). RPBE met it. Trends between faces are barely tested. No measured case had a halogen, a precursor or a large ligand, or was on Mo or a silicide.", "In all 26 whole reactions that were checked against tabulated enthalpies (of metal halides, carbonyls and RuO₄), all four methods put the way from the gaseous precursor to the film too far uphill, by a mean 1.6 to 1.9 eV a molecule (47% to 57% of the mean size). Their spread doesn't show this error, and how it's shared among the steps is unknown.", "A random 162 steps were searched again on PET-MAD alone, about three times as hard and from another seed. In rev-vdW-DF2 its top was over 0.1 eV lower (about 14% of a typical barrier) in 24, and that much higher in 11. Only 10 of the lower ones were converged saddles that lead to the products, and those were at most 0.5 eV lower.", "As a test of the program alone, VASP made r²SCAN+rVV10 single points on the same structures for 1099 steps of smaller fragments without spin. Its barriers differed from our DFT code's by a mean 0.004 eV (0.6% of their mean size), and by at most 0.03."], "outcome": "The top is a saddle that was converged on DFT's forces, with a negative curvature along its mode. DFT relaxations from its two sides gave the structures before and after it. Those could stop at 0.05 eV/Å, so either may be a shelf and no true minimum.", "top_above_the_reactants_eV": {"rev-vdW-DF2": 1.89, "r²SCAN+rVV10": 1.97, "optB88-vdW": 1.95, "RPBE": 2.38, "range": "0.49 eV, 24% of their mean size (0.08 eV without RPBE)"}, "reaction_energy_eV": {"rev-vdW-DF2": 0.49, "r²SCAN+rVV10": 0.46, "optB88-vdW": 0.47, "RPBE": 0.7, "range": "0.24 eV, 45% of their mean size (0.03 eV without RPBE)", "signs": "agree"}, "rates": {"about": "By transition-state theory, at kT/h over the highest in free energy of the top and the two sides, with no tunnelling, diffusion or count of equivalent paths. Where two fragments meet, a constant is per site, and is to be multiplied by both coverages. The adsorbate's atoms vibrate harmonically on a rigid slab, with imaginary modes and those under 50 cm⁻¹ raised to that, which understates the entropy of what is loosely bound.", "°C": [200, 300, 400], "forward": {"rev-vdW-DF2_zero_point_change_to_the_top_eV": -0.18, "rev-vdW-DF2_prefactor_over_the_top_at_300_°C_per_s": "4.5e+12", "log10_rate_constant_per_s": {"rev-vdW-DF2": [-5.6, -2.4, -0.1], "r²SCAN+rVV10": [-6.4, -3.0, -0.7], "optB88-vdW": [-6.2, -2.8, -0.5], "RPBE": [-10.8, -6.7, -3.8], "range": [5.2, 4.3, 3.7], "range_without_RPBE": [0.8, 0.6, 0.6]}}, "backward": {"rev-vdW-DF2_zero_point_change_to_the_top_eV": -0.04, "rev-vdW-DF2_prefactor_over_the_top_at_300_°C_per_s": "5.9e+12", "log10_rate_constant_per_s": {"rev-vdW-DF2": [-1.8, 0.8, 2.6], "r²SCAN+rVV10": [-2.9, -0.2, 1.8], "optB88-vdW": [-2.6, 0.2, 2.1], "RPBE": [-4.8, -1.7, 0.5], "range": [3.0, 2.5, 2.1], "range_without_RPBE": [1.1, 1.0, 0.8]}}}, "in_rev-vdW-DF2": {"apart": {"Mo(NH2)(CO)2*": "Mo to 3 Mo and 1 N; C to 2 Mo (×2); O to 2 Mo (×2)", "Mo(NH)(CO)2*": "Mo to 4 Mo and 1 N; C to 1 Mo (×2); O to 1 Mo; N to 2 Mo", "H*": "H to 4 Mo"}, "along_the_path": {"before": {"eV_against_the_top_on_the_structures_mesh": -1.04, "parting_N6–H8_Å": 1.03, "bonded": "Mo to 4 Mo and 1 N; C to 1 Mo; O to 1 Mo; C to 2 Mo; O to 2 Mo; N to 1 Mo"}, "top": {"eV_against_the_top_on_the_structures_mesh": 0.0, "parting_N6–H8_Å": 1.33, "bonded": "Mo to 4 Mo and 1 N; C to 1 Mo; O to 1 Mo; C to 2 Mo; O to 2 Mo; N to 2 Mo; H to 1 Mo"}, "after": {"eV_against_the_top_on_the_structures_mesh": -0.8, "parting_N6–H8_Å": 2.24, "bonded": "Mo to 4 Mo and 1 N; C to 1 Mo; O to 1 Mo; C to 2 Mo; O to 2 Mo; N to 2 Mo; H to 3 Mo"}}, "at_the_top": {"bonds_to_the_slab_Å": {"Mo1–N(s)": [2.05], "Mo1–Mo(s)": [2.48, 2.83, 3.04, 3.38], "C2–Mo(s)": [2.53], "O3–Mo(s)": [2.23], "C4–Mo(s)": [2.11, 2.29], "O5–Mo(s)": [2.2, 2.28], "N6–Mo(s)": [2.21, 2.25], "H8–Mo(s)": [1.99]}, "own_bonds_Å": {"Mo1–C2": 1.92, "C2–O3": 1.24, "Mo1–C4": 2.14, "C4–O5": 1.35, "Mo1–N6": 2.28, "N6–H7": 1.03, "N6–H8": 1.33}, "bader_charge_e": -1.81, "bader_charges_e": {"Mo1": 1.15, "C2": 0.32, "O3": -1.19, "C4": -0.17, "O5": -1.1, "N6": -1.23, "H7": 0.36, "H8": 0.05}, "work_function_eV": {"clean": 4.15, "with_it": 4.15}, "d_band_centre_of_the_bonded_atoms_when_clean_eV": -0.31, "largest_move_of_a_slab_atom_Å": 0.33, "wavenumbers_cm-1": "1113i 97 118 145 221 243 250 267 282 312 360 368 395 405 432 514 515 530 720 817 1040 1284 1481 3346", "structure_Å": "Mo1 0.00 0.00 1.58; C2 -0.21 1.90 1.72; O3 -0.41 3.12 1.75; C4 -1.99 -0.65 1.11; O5 -3.32 -0.57 1.31; N6 2.18 -0.66 1.41; H7 2.72 -0.80 2.27; H8 3.29 -0.29 0.76; Mo(s) -1.21 0.91 -0.38; Mo(s) 1.94 -2.04 -0.29; N(s) 0.41 -0.62 -0.33; Mo(s) 2.02 0.93 -0.18; Mo(s) -1.25 -2.10 -0.23; Mo(s) -1.05 3.89 -0.25; Mo(s) -4.08 -2.02 -0.27; Mo(s) -4.05 0.80 -0.25"}}, "doubts": ["Some of these results are doubtful; see the notes after them."], "notes_on_the_results": {"doubts": ["Mo(NH2)(CO)2* moves an atom of the slab by 1.12 Å, so it doesn't simply lie on the face as that was cut."]}, "run_times": ["a search for a fragment's poses with the learned potential PET-MAD (116 atoms): 1,687 s on 16 vCPUs (AMD EPYC).", "a search for a step's saddles with the learned potential PET-MAD (116 atoms): 2,550 s on 16 vCPUs (AMD EPYC).", "rev-vdW-DF2 search for a saddle and its ends in our DFT code, with the learned potential PET-MAD choosing the steps (116 atoms): 2,535 s on 16 vCPUs (Intel Xeon).", "rev-vdW-DF2 relaxation of a slab in our DFT code (108 atoms): 56 s on 16 vCPUs (AMD EPYC).", "rev-vdW-DF2 single point on a slab in our DFT code, with a search for lower electronic states, 3 runs (108 to 116 atoms): 35 to 473 s each on 16 vCPUs (AMD EPYC, Intel Xeon).", "r²SCAN+rVV10 single point on a slab in our DFT code, with a search for lower electronic states, 2 runs (108 to 116 atoms): 263 to 332 s each on 16 vCPUs (AMD EPYC, Intel Xeon).", "optB88-vdW single point on a slab in our DFT code, with a search for lower electronic states, 2 runs (108 to 116 atoms): 92 to 247 s each on 16 vCPUs (AMD EPYC, Intel Xeon).", "RPBE single point on a slab in our DFT code, with a search for lower electronic states, 2 runs (108 to 116 atoms): 103 to 180 s each on 16 vCPUs (Intel Xeon).", "searches for saddles and their ends with a learned potential, and not DFT (116 atoms): 18 s on one shared H100.", "rev-vdW-DF2 force constants of an adsorbate by finite differences in our DFT code, 2 runs (116 atoms): 465 to 926 s each on 16 vCPUs (AMD EPYC, Intel Xeon)."]}